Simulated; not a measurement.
{"formula": "BeZnGe2As4", "space_group": "I-4", "property": "quasiparticle band gap", "method": {"name": "G₀W₀ from r²SCAN, without phonons or spin–orbit coupling, but for the values that name the coupling", "program": "dft", "known_error": "In our tests on 44 semiconductors without heavy atoms, none an oxide, G₀W₀ from r²SCAN missed the measured band gap by 0.15 eV on average, and was more often too wide."}, "notes": ["For the gap with spin–orbit coupling, each band edge is moved as the coupling moves it in r²SCAN.", "The DFT code gives the quasiparticle levels, and our own scripts extrapolate them in plane waves and k-points and interpolate them onto a denser mesh of k-points.", "Coordinates of k are in the reciprocal axes of the conventional cell."], "structure": {"cell": {"a": 5.53, "c": 11.049}, "sites": [["Be", "2a", 0, 0, 0], ["Zn", "2c", 0, 0.5, 0.25], ["Ge", "2b", 0, 0, 0.5], ["Ge", "2d", 0, 0.5, 0.75], ["As", "8g", 0.2363, 0.2369, 0.12]], "relaxed_in": "r²SCAN", "starting_structure": "a calculated one from the Open Quantum Materials Database"}, "values": {"band_gap_eV": 1.46, "gap_type": "indirect", "valence_top_at": "Γ", "conduction_bottom_at": "zone-boundary point k = (0.5, 0.5, 0)", "least_direct_gap_eV": 1.7, "least_direct_gap_at": "Γ", "numerical_error_eV": 0.07, "quasiparticle_weight_at_valence_top": 0.78, "quasiparticle_weight_at_conduction_bottom": 0.78, "gap_between_the_same_states_in_r²SCAN_eV": 0.91, "gap_between_the_same_states_with_bare_exchange_eV": 5.9, "band_gap_with_spin_orbit_eV": 1.36, "least_direct_gap_with_spin_orbit_eV": 1.6}, "ground_state": {"method": "r²SCAN", "program": "dft", "energy_above_hull_meV_per_atom": 9, "band_gap_eV": 0.91, "magnetic_order": "none"}, "notes_on_the_results": {"notes": ["On 75 k-points, with the screening and the empty bands cut off at 100 eV, G₀W₀'s gap is an unconverged 1.40 eV. Extrapolating the mesh, from 32 and 75 points, changes that by +0.04 eV. Extrapolating the basis, by runs with harder PAW files and cutoffs of up to 260 eV on a coarser mesh, and by a remainder that is fitted to higher cutoffs in small cells, changes it by +0.02 eV. The numerical error is about ±0.07 eV, mostly from the basis."]}, "run_times": {"this_property": ["G₀W₀@r²SCAN quasiparticle energies with their ground state, 5 runs (8 atoms): from 8 s (4 k-points, 435 bands, 100 eV screening cutoff) to 80 s (4 k-points, 1,665 bands, 260 eV screening cutoff) on 4 vCPUs (AMD EPYC), summing to 2.7 min.", "G₀W₀@r²SCAN quasiparticle energies with their ground state (8 atoms, 75 k-points, 435 bands, 100 eV screening cutoff): 31 s on 16 vCPUs (AMD EPYC).", "r²SCAN single point with band energies (8 atoms, 4×4×4 k-mesh, bands at 17 k-points): 9 s on 4 vCPUs (AMD EPYC).", "r²SCAN+SOC single point with band energies (8 atoms, 4×4×4 k-mesh, with a search for the band edges over many further k-points): 10 s on 16 vCPUs (AMD EPYC).", "Together these used 22 vCPU-minutes."]}}